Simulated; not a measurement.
{"formula": "LaPd2Si2", "space_group": "I4/mmm", "property": "surface energy and work function", "of": {"face": "(0 0 1)", "terminations": ["La, with Si at 1.21 Å beneath it as cut", "Si, with 2 Pd at 1.28 Å beneath it as cut"]}, "method": {"name": "r²SCAN on a slab", "program": "dft", "known_error": "In our r²SCAN tests, work functions were 0.2 eV too low on average and up to 0.7 (37 faces of 16 crystals), and five elements' mean surface energies within 21% of measurement; compounds' are untested."}, "notes": ["The surface stress is rough: in our test on one face of a metal, it went from 0.8 to 1.9 N/m with the mesh and the thickness.", "The cut breaks 21.7 La–Pd (3.28 Å), 21.7 La–Si (3.27 Å) and 5.4 Si–Si (2.41 Å) bonds per nm², for the two new faces together.", "The slab's two sides differ, so its energy and stress are their means, and any pair of numbers is in the order of the terminations.", "The slab is bare and stoichiometric. A learned potential (PET-OMat) chose its cut and starting positions, from which r²SCAN relaxed it, with its middle held. A reconstruction may have been missed, and no other thickness was tried."], "structure": {"cell": {"a": 4.293, "c": 9.927}, "sites": [["La", "2a", 0, 0, 0], ["Pd", "4d", 0, 0.5, 0.25], ["Si", "4e", 0, 0, 0.3786]], "relaxed_in": "r²SCAN", "starting_structure": "a calculated one from the Materials Project", "slab": {"atoms": 15, "thickness_A": 14.9, "surface_cell": {"a": 4.29, "b": 4.29, "gamma": 90.0}}}, "values": {"mean_surface_energy_J_per_m2": 1.51, "work_function_eV": [2.39, 4.72], "mean_tensile_surface_stress_averaged_over_directions_N_per_m": 0.6, "outer_atoms_move_out_from_slab_middle_A": [{"La": -0.2}, {"Si": -0.26}]}, "ground_state": {"method": "r²SCAN", "program": "dft", "energy_above_hull_meV_per_atom": 0, "magnetic_order": "none"}, "notes_on_the_results": {"notes": ["Another cut of this face gives 1.53 J/m²."]}, "run_times": {"this_property": ["The learned potential PET-OMat, first guess at the structure, which DFT may not use (5 atoms): 10 s on 4 vCPUs (AMD EPYC).", "The learned potential PET-OMat, screening and relaxations of candidate slabs, 4 runs (at most 112 atoms): from 26 s (1 face) to 2.0 min (13 faces) on 16 vCPUs, summing to 3.8 min.", "r²SCAN relaxation in a fixed cell, 5 runs (cell with vacuum): from 14 s (15 atoms, 81 k-points, 5 steps) to 67 s (40 atoms, 35 k-points, 5 steps) on 16 vCPUs (AMD EPYC), summing to 3.5 min.", "r²SCAN single point, 6 runs: from 32 s (10 atoms, 1,274 k-points) to 72 s (40 atoms, 70 k-points, cell with vacuum) on 16 vCPUs (AMD EPYC), summing to 5.2 min.", "r²SCAN single point, 4 runs: from 46 s (5 atoms, 2,873 k-points) to 61 s (5 atoms, 2,275 k-points) on 4 vCPUs (AMD EPYC), summing to 3.5 min.", "Together these used 3.5 vCPU-hours.", "These runs were for 5 cuts of its faces together."]}}